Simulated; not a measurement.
{"formula": "RbInTiF6", "space_group": "Cm", "property": "Bader charges", "method": {"name": "r²SCAN+U (U = 1.4 eV on Ti), with Bader's analysis of the density", "program": "our DFT code", "known_error": "In our tests on over 100 crystals, our DFT code's and VASP's mean charges of an element differed by 0.01 e in the median, and by about 0.3 e at most, in perchlorates, where our DFT code's match a calculation with all the electrons."}, "notes": ["A Bader charge is not an oxidation state: in a salt it's usually smaller, and in an alloy it also counts how the atoms share the space.", "Our own script averages the atoms' charges, and gives any maximum of the density on a bond between two like atoms of a non-metal or metalloid to those atoms.", "The remaining notes are on the crystal's structure and ground state.", "In our tests on five chlorides and bromides, the gap in r²SCAN with a U was up to 1.5 eV too narrow. We have tested no fluoride, whose gap may be several eV too narrow."], "structure": {"cell": {"a": 9.881, "b": 6.216, "c": 4.866, "beta": 92.44}, "sites": [["Rb", "2a", 0, 0, 0], ["In", "2a", 0.3422, 0, 0.6293], ["Ti", "2a", 0.6522, 0, 0.3092], ["F", "2a", 0.5087, 0, 0.0335], ["F", "2a", 0.7888, 0, 0.5795], ["F", "4b", 0.0484, 0.2897, 0.4947], ["F", "4b", 0.2384, 0.2814, 0.1247]], "relaxed_in": "r²SCAN+U (U = 1.4 eV on Ti)", "starting_structure": "a calculated one from the Alexandria database"}, "values": {"mean_charges_e": {"Rb": 0.92, "In": 0.96, "Ti": 2.57, "F": -0.74}, "mean_basin_volumes_Å3": {"Rb": 24.9, "In": 27.3, "Ti": 6.5, "F": 15.1}}, "ground_state": {"method": "r²SCAN+U", "program": "our DFT code", "energy_above_hull_meV_per_atom": 23, "magnetic_order": "none"}, "run_times": {"this_property": ["Our DFT code, r²SCAN+U single point with Bader charges (9 atoms, 256 k-points): 45 s on 4 vCPUs (Intel Xeon)."]}}